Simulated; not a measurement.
{"formula": "BaTaRuAs2", "space_group": "I-4m2", "property": "plasma frequency and Fermi velocity", "method": {"name": "r²SCAN", "program": "The DFT code and BoltzTraP2 26.3.1", "known_error": "In our tests on 28 metals, its plasma frequencies missed the measured ones by 13% in the median and were mostly too high, most of all in the magnets Fe and FeSn, at 1.7 and 2.6 times the measured."}, "notes": ["BoltzTraP2 interpolated the bands from 525 irreducible k-points. The sums over the Fermi surface are at 300 K, without spin–orbit coupling. The plasma frequency is Drude's, unscreened. All electrons are taken to have one mean free path λ, which isn't calculated. Correlations that make electrons heavier are left out."], "values": {"plasma_frequency_eV": 2.94, "rms_fermi_velocity_1e5_m_per_s": 3.62, "resistivity_times_mean_free_path_1e-16_ohm_m2": 22.0, "lowest_plasma_frequency_eV": 1.17, "highest_plasma_frequency_eV": 3.51, "resistivity_times_mean_free_path_along_best_axis_1e-16_ohm_m2": 15.8, "resistivity_times_mean_free_path_along_worst_axis_1e-16_ohm_m2": 102}, "structure": {"cell": {"a": 3.974, "c": 14.176}, "sites": [["Ba", "2a", 0, 0, 0], ["Ta", "2c", 0, 0.5, 0.25], ["Ru", "2d", 0, 0.5, 0.75], ["As", "4e", 0, 0, 0.3648]], "relaxed_in": "r²SCAN", "starting_structure": "a calculated one from the Alexandria database"}, "ground_state": {"method": "r²SCAN", "program": "dft", "energy_above_hull_meV_per_atom": 69, "magnetic_order": "none"}, "notes_on_the_results": {"notes": ["The plasma frequency is 3.51 eV in the ab plane and 1.17 along c, with a root mean square of 2.94. On their own k-mesh, these sums have 0.57 states per eV and atom at the Fermi level.", "The resistivity times λ is 15.8 × 10⁻¹⁶ Ω m² in the ab plane and 102 along c, with a harmonic mean of 22.0."]}, "run_times": {"this_property": ["r²SCAN single point with band energies, 4 runs (5 atoms, 400 k-points): from 17 s (bands at 87 k-points) to 29 s (bands at 180 k-points) on 4 vCPUs (AMD EPYC), summing to 1.7 min.", "r²SCAN single point with band energies (5 atoms, 400 k-points, bands at 525 k-points): 7 s on 16 vCPUs (AMD EPYC).", "BoltzTraP2, band interpolation and Boltzmann transport, 3 runs (5 atoms, 4 bands): from 3 s (87 irreducible k-points) to 4 s (525 irreducible k-points) on 4 vCPUs (Intel Xeon), summing to 10 s.", "Together these used 9.3 vCPU-minutes."]}}